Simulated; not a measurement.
{"property": "capture of carriers at a defect's level", "host": "monoclinic HfO₂", "formula": "HfO2", "space_group": "P2_1/c", "defect": "Al on a site of Hf next to Mg on a site of Hf", "symbol": "Al_Hf–Mg_Hf", "level": "(-2/-3)", "series": ["Capture at the levels of Al_Hf–Mg_Hf in monoclinic HfO₂", "Capture at the (-2/-3) level of Al_Hf in monoclinic HfO₂, alone and with a neighbouring defect", "Capture at the (-2/-3) level of Mg_Hf in monoclinic HfO₂, alone and with a neighbouring defect"], "method": "Every value is calculated by DFT, and not measured, in our plane-wave PAW DFT code. Each is under its method's name: the screened hybrid HSE06; DD-r²SCAN, which is r²SCAN with a share of 1/ε∞ = 0.22 of unscreened exact exchange; the middle-range hybrid HISS; or plain r²SCAN, whose gap is too narrow. The cell has 144 sites, on r²SCAN's lattice, with one mean-value k-point and smooth cutoffs centred on 510 eV (HSE06 and HISS) and 540 eV (DD-r²SCAN and r²SCAN). Each charge's start came from a search of many sites, shapes and spins in r²SCAN and HSE06, on an earlier build. HSE06 relaxed those starts. To find two states that a downhill path joins, one charge's structure is then given the other charge and relaxed. Each method relaxed both states at those spins, and followed each along the line through the minima, with closed shells kept unpolarised. Lower electronic states were searched for at both minima's structures, and not at the other points. The points take a looser SCF tolerance than the default, which moved a test's energy by under 0.2 meV. Where the carrier leaves its orbital on the defect, the difference of the two curves is extended as a straight line. Levels have Kumagai and Oba's correction (Phys. Rev. B 89, 195205), and count from that method's own band edges. The ions beyond the cell are added, as a second vibration that a point charge displaces, to the relaxation energies, Huang–Rhys factors, light, barriers and cross-sections. Cross-sections follow Alkauskas, Yan and Van de Walle (Phys. Rev. B 90, 075202), on each method's anharmonic curves. All take HSE06's electron–phonon coupling with the bands within 26 meV of the edge, uncorrected for the cell's charge, and a point charge's Sommerfeld factor at HSE06's harmonic mean mass. That analysis is by our own code. There is no spin–orbit coupling, dispersion term, vibrational entropy or narrowing of the gap by vibrations.", "lab_check": {"result": "This kind missed most of the marks that were set before it was compared with measurements. Only its levels passed. The figures are HSE06's, mostly for Si, Ge and GaN, and no gate oxide or silicon nitride was checked.", "levels": "Passed in HSE06 and DD-r²SCAN, and missed in the other two. 55 of 57 were found, and missed by 0.13 eV on average (10% of the gap), and by up to 0.67. DD-r²SCAN's missed by 0.13, HISS's by 0.18 and r²SCAN's by 0.28. Differences within a host missed by 0.14 eV, which is 90% of their mean size, though those over 0.2 eV had the right sign in 93% of pairs. The only three in oxides (Ga₂O₃ and ZnO) were all about 0.4 eV too shallow (34 to 71% of their depth). HSE06's gaps of GaN and AlN are 8% too narrow, and the other hybrids' 5 to 16% too wide. Oxides' gaps may be further off.", "relaxation_energies": "Missed. 20 were too large by 0.17 eV on average (53% of the measured mean), as an offset and not a factor, and the other hybrids' were larger still. In GaN about 0.07 eV of that comes from how the measured ones are defined. Changes within a host were good to 28%, and those over 0.1 eV had the right sign in 96% of pairs. Ten phonon energies were 37% too low, largely as they leave out the ions beyond the cell.", "light": "Missed. All 16 energies were too low, by 0.45 eV on average (17%; DD-r²SCAN's missed by 12% and HISS's by 11%) and by up to 1.3 in ZnO, though changes over 0.2 eV within a host all had the right sign. Ten widths in GaN were within 11% on average, but their order was unreliable.", "cross_sections": "Missed badly. 30 of 44 got a value. The 16 that release under three times their relaxation energy were off by a median factor of 10, and by up to 10⁵. The other 14 were off by a median factor of about 6,000, and by up to 10¹⁰ or more, nearly all too low, as were all 7 at attractive centres.", "barriers": "Missed. The cross-sections' own had a value for only 11, which missed by 0.02 eV on average, or as much as their size. Of the 16 classical barriers on the curves, 8 were under 0.1 eV, and the rest were 0.12 to 2.3 eV. So a high barrier or a small cross-section here doesn't show that the real capture is slow."}, "known_error": "A random sample, of 69 levels of 25 defects, was repeated in HSE06 in a cell about twice as large, at one k-point. In gaps over 2 eV the levels moved by 0.3% of the gap on average, the relaxation energies by 1.5% of their mean and the barriers by 5% of theirs. In narrower gaps those were 1.3%, 7% and 27%, the last mostly in a few cases. Cross-sections typically moved under twofold, but at worst by over 10⁵ (in Ge). By the later, fuller set of those repeats, about one in nine distances between the minima, and one in seven Huang–Rhys factors, moved by 10% or more. Searching 26 crossings in all coordinates changed their barriers by about 20% of their mean, and lowered 5 by over 0.1 eV. In a small cell, VASP's HSE06 repeated 172 sums of the two relaxation energies to 0.3% of their mean in the wider gaps, and to 0.5% in the narrower. In one more it ended in another electronic state, and was 55% higher. A barrier that rests on an extended curve is rough. Searching 61 defects again, with three times the random moves, found a lower state at 7 of their 183 stable charges (4%).", "definitions": "Q is the mass-weighted distance along the straight line from the higher charge's minimum (x = 0) to the lower's (x = 1). A charge's relaxation energy is its energy at the other's structure above its own minimum. Its phonon energy is from the cell's curvature along Q about that minimum, and its Huang–Rhys factor counts the phonons in its relaxation. A barrier on the curves is the least classical energy at which the two states meet, with the carrier at its band's edge. Tunnelling or a crossing off the line can make a real activation energy far lower, and a repulsive centre's field adds to it. Marcus's is (released − λ)²/4λ, for the mean relaxation energy λ, where the two are within twofold. A capture is inverted if it releases more than the final charge's relaxation energy. Light's energies are vertical ones, between the level and that band's edge. They're given where they lie in the gap and both charges keep the carrier on the defect, and don't show that it glows. A width is at half height, for a Gaussian. It takes one vibration along the line for all those in the cell, and so is narrower than they would give wherever soft and stiff ones both take part. A cross-section is for direct capture by many phonons alone, into one final structure, and is the coefficient over √(3kT/m), with the density-of-states mass. It leaves out capture through excited or hydrogen-like states, other vibrations, Auger capture and light, so a real one can be far larger. The carrier is taken to be in its band, though many oxides trap holes by themselves. A host's atom between the sites, with an empty site beside it, has sometimes just swung aside by about 1 Å, with its bonds whole. A small v is a vacancy.", "notes_with_values_in_HSE06_unless_they_name_another_method": ["In this host HSE06 traps a hole with no defect, about 0.11 eV from its band's edge. So a defect binds one only by as much as its level is deeper than that.", "Some of these results are doubtful; see the notes after them."], "band_gap_eV": {"HSE06": 5.72, "DD-r²SCAN": 6.58, "HISS": 6.58, "r²SCAN": 4.59}, "level_above_valence_band_eV": {"HSE06": 1.76, "DD-r²SCAN": 2.24, "HISS": 2.29, "r²SCAN": 1.04}, "distance_between_the_minima_u½Å": {"HSE06": 3.81, "DD-r²SCAN": 3.85, "HISS": 3.86, "r²SCAN": 3.61}, "longest_move_of_an_atom_Å": {"HSE06": 0.43, "DD-r²SCAN": 0.45, "HISS": 0.45, "r²SCAN": 0.4}, "part_of_each_relaxation_energy_from_ions_beyond_the_cell_eV": 0.28, "states": [{"charge": -2, "net_spin_μB": 1, "structure_in_HSE06": "One Mg lies on a 7-fold site of Hf, with 6 O at 2.05 to 2.28 Å. One Al lies 0.36 Å from a 7-fold site of Hf, with 6 O at 1.83 to 2.22 Å. Those two atoms are 4.21 Å apart.", "relaxation_is_a_rough_one_from_an_extended_curve_in": "HSE06 and r²SCAN", "relaxation_energy_eV": {"HSE06": 1.5, "DD-r²SCAN": 1.52, "HISS": 1.7, "r²SCAN": 1.31}, "phonon_energy_meV": {"HSE06": 32, "DD-r²SCAN": 33, "HISS": 34, "r²SCAN": 30}, "Huang_Rhys_factor": {"HSE06": 41.0, "DD-r²SCAN": 41.0, "HISS": 45.0, "r²SCAN": 38.0}}, {"charge": -3, "net_spin_μB": 0, "structure_in_HSE06": "One Mg lies 0.32 Å from a 7-fold site of Hf, with 7 O at 2.06 to 2.66 Å. One Al lies on a 7-fold site of Hf, with 6 O at 1.83 to 2.13 Å. Those two atoms are 3.59 Å apart.", "relaxation_energy_eV": {"HSE06": 2.04, "DD-r²SCAN": 2.08, "HISS": 2.15, "r²SCAN": 1.84}, "phonon_energy_meV": {"HSE06": 40, "DD-r²SCAN": 40, "HISS": 40, "r²SCAN": 39}, "Huang_Rhys_factor": {"HSE06": 47.0, "DD-r²SCAN": 48.0, "HISS": 50.0, "r²SCAN": 43.0}}], "electron_capture": {"reaction": "Al_Hf–Mg_Hf(-2) + e⁻ → Al_Hf–Mg_Hf(-3)", "centre": "repulsive", "energy_released_eV": {"HSE06": 3.96, "DD-r²SCAN": 4.34, "HISS": 4.29, "r²SCAN": 3.54}, "Marcus's_barrier_eV": {"HSE06": 0.68, "DD-r²SCAN": 0.9, "HISS": 0.73, "r²SCAN": 0.62}, "emitted_light_eV": {"HSE06": 1.92, "DD-r²SCAN": 2.27, "HISS": 2.14, "r²SCAN": 1.7}, "its_width_at_0_K_eV": {"HSE06": 0.65, "DD-r²SCAN": 0.65, "HISS": 0.65, "r²SCAN": 0.63}, "absorbed_light_that_frees_the_carrier_eV": {"DD-r²SCAN": 5.86, "HISS": 5.99}, "direct_multiphonon_cross_section_at_300_K_cm²": {"HSE06": "under 1e-24", "DD-r²SCAN": "under 1e-24", "HISS": "under 1e-24", "r²SCAN": 3.6e-24}, "in_HSE06": {"coupling_eV_per_u½Å": 0.025, "coupling_taken_at": "Al_Hf–Mg_Hf(-2)", "Sommerfeld_factor_at_300_K": 0.00016}}, "hole_capture": {"reaction": "Al_Hf–Mg_Hf(-3) + h⁺ → Al_Hf–Mg_Hf(-2)", "centre": "attractive", "energy_released_eV": {"HSE06": 1.76, "DD-r²SCAN": 2.24, "HISS": 2.29, "r²SCAN": 1.04}, "barrier_rests_on_an_extended_curve_in": "HSE06, DD-r²SCAN, HISS and r²SCAN", "barrier_on_the_curves_eV": {"HSE06": 0.02, "r²SCAN": 0.02}, "Marcus's_barrier_eV": {"HSE06": 0.0, "DD-r²SCAN": 0.03, "HISS": 0.02, "r²SCAN": 0.04}, "emitted_light_eV": {"DD-r²SCAN": 0.72, "HISS": 0.59}, "absorbed_light_that_frees_the_carrier_eV": {"HSE06": 3.8, "DD-r²SCAN": 4.31, "HISS": 4.43, "r²SCAN": 2.88}, "doubts_on_the_cross_section": "A value over 1.4e-14 cm² passes what s-wave scattering allows at 300 K, so it only shows that the capture is very fast.", "direct_multiphonon_cross_section_at_300_K_cm²": {"HSE06": 8.4e-13, "DD-r²SCAN": 1.2e-13, "HISS": 1e-13, "r²SCAN": 7.1e-13}, "its_range_among_the_hybrids_in_decades": 0.9, "in_HSE06": {"coupling_eV_per_u½Å": 0.024, "coupling_taken_at": "Al_Hf–Mg_Hf(-2)", "Sommerfeld_factor_at_300_K": 45.0, "coefficient_at_300_K_cm³_per_s": 5.5e-06, "cross_section_cm²": {"150 K": 1.6e-12, "450 K": 5.7e-13}, "its_activation_energy_near_300_K_eV": -0.02}}, "agreement_between_methods": {"the_level_lies": {"in the gap's lower half": "HSE06, DD-r²SCAN, HISS and r²SCAN"}, "the_lower_barrier_on_the_curves_is": {"the hole's": "HSE06, DD-r²SCAN, HISS and r²SCAN"}, "the_electron's_capture_is": {"inverted": "HSE06, DD-r²SCAN, HISS and r²SCAN"}, "the_hole's_capture_is": {"inverted": "HSE06, DD-r²SCAN and HISS", "not inverted": "r²SCAN"}, "range_of_λ_among_the_hybrids_as_percent_of_its_mean": 8}, "atoms_in_HSE06": {"orbital_that_takes_the_carrier": "By Löwdin's projections at x = 0.5 and one k-point, which can make like atoms differ, it has 53% on O2 (mostly p) and 31% on O13 (mostly p), and 4% on the half of the atoms that is furthest from the defect.", "bonds_and_near_distances_that_change_most_Å_from_-2_to_-3": ["O2–Mg1 2.857 → 2.063", "O2–O13 2.13 → 2.57", "O8–Mg1 2.123 → 2.536", "O11–Mg1 2.280 → 2.658", "O3–Al1 1.921 → 2.124", "Hf1–O15 2.140 → 2.254", "O10–Al1 2.216 → 2.129"], "columns": "atom | place at x = 0, in Å from the defect's middle | move to x = 1, in Å | moments at x = 0 and 1, in μB | Bader charges likewise", "nearest_atoms": ["Mg1 | 1.48 1.46 -0.34 | -0.35 -0.26 -0.02 | 0.01 0.00 | 1.77 1.77", "Al1 | -1.48 -1.46 0.34 | 0.10 0.16 -0.07 | 0.01 0.00 | 2.59 2.58", "O1 | 0.15 -2.31 0.40 | 0.01 -0.01 0.02 | 0.01 0.00 | -1.47 -1.46", "O2 | -0.96 0.00 -0.67 | 0.36 0.10 0.04 | 0.61 0.00 | -1.07 -1.54", "O3 | -2.55 -2.73 1.30 | 0.00 -0.01 0.00 | 0.00 0.00 | -1.49 -1.45", "O4 | -0.82 -0.61 1.94 | 0.03 0.01 0.03 | 0.01 0.00 | -1.44 -1.44", "O5 | -2.19 -2.54 -1.23 | 0.03 0.05 -0.01 | 0.00 0.00 | -1.48 -1.48", "O6 | 0.20 2.87 0.41 | -0.01 0.00 0.01 | 0.00 0.00 | -1.40 -1.40", "O7 | 0.60 2.01 -2.17 | -0.02 0.02 -0.04 | 0.00 0.00 | -1.40 -1.40", "O8 | 3.00 2.54 -1.35 | 0.02 0.01 -0.03 | 0.00 0.00 | -1.45 -1.42", "O9 | 2.02 -0.06 1.08 | 0.01 -0.01 0.02 | 0.00 0.00 | -1.45 -1.45", "O10 | -3.11 -0.14 1.05 | 0.08 -0.01 -0.06 | 0.00 0.00 | -1.45 -1.47", "O11 | 2.59 2.50 1.35 | 0.02 0.03 0.05 | 0.00 0.00 | -1.43 -1.40", "O12 | 2.49 -0.19 -1.56 | 0.00 -0.01 0.00 | 0.00 0.00 | -1.42 -1.42", "O13 | -2.81 0.03 -1.73 | -0.09 0.01 -0.04 | 0.32 0.00 | -1.18 -1.37", "Hf1 | -1.07 0.97 -2.54 | -0.01 -0.08 0.10 | 0.00 0.00 | 2.76 2.75", "O14 | 0.11 -0.52 -3.26 | 0.00 -0.02 -0.02 | 0.00 0.00 | -1.36 -1.36", "O15 | -1.77 2.44 -3.93 | -0.01 -0.01 0.01 | 0.00 0.00 | -1.42 -1.42"]}, "curves_in_HSE06": {"columns": "x | Q in u½Å | the cell's energy in eV above its own minimum, of Al_Hf–Mg_Hf(-2) | of Al_Hf–Mg_Hf(-3). Brackets mark a point that the curve leaves out, as one charge's electrons are changing their state there or before it, and a dash one that wasn't obtained.", "points": ["-0.99 | -3.76 | 2.642 | (7.626)", "-0.76 | -2.91 | 1.436 | 5.837", "-0.53 | -2.03 | 0.633 | 4.247", "-0.30 | -1.15 | 0.185 | 2.987", "0.00 | 0.00 | 0.000 | 1.754", "0.25 | 0.95 | 0.101 | 1.018", "0.50 | 1.90 | 0.362 | 0.486", "0.75 | 2.85 | 0.719 | 0.137", "1.00 | 3.81 | (1.082) | 0.000", "1.26 | 4.80 | (1.446) | 0.231", "1.41 | 5.35 | – | 0.655", "1.55 | 5.91 | – | 1.474", "1.68 | 6.39 | – | 2.688"]}, "host_crystal": {"primitive_cell_Å": ["5.1136 0.0000 -0.0068", "0.0000 5.1816 0.0000", "-0.8647 0.0000 5.2237"], "supercell_matrix": [[-1, 2, -1], [1, 2, 1], [2, -1, -1]], "nearest_image_Å": 12.4, "means_over_directions_in_r²SCAN": {"optical_permittivity": 4.55, "static_permittivity": 17.6, "mean_longitudinal_optical_phonon_meV": 83}, "masses_of_one_band_and_valley_in_HSE06": {"electron": {"density_of_states": 1.6, "harmonic_mean": 1.3}, "hole": {"density_of_states": 3.1, "harmonic_mean": 2.7}}}, "notes_on_the_results": {"notes_with_values_in_HSE06_unless_they_name_another_method": ["Al_Hf–Mg_Hf(-2) is never the lowest charge (a negative U), by at least 0.24 eV: -1 and -3 are equal at 1.98 eV from the valence band's edge.", "This Al_Hf–Mg_Hf(-3) lies 0.03 eV above the lowest that was found at that charge. The level between the two charges' lowest states is at 1.74 eV from the valence band's edge.", "In the search for starts this pair at -3 lay above its separated parts at every Fermi level, so there it isn't bound, and would last only while they can't move.", "In DD-r²SCAN the carrier changes its orbital on the defect between the minima. The curves keep to one orbital, so barriers beyond that change are less sure."]}, "run_times": ["HSE06 relaxation and search for lower electronic states in our DFT code, 3 runs (144 atoms): 30 to 41 s each on one H100.", "HSE06 in our DFT code: both charges' relaxations, the points of both curves, and the searches for lower electronic states (144 atoms): 265 s on one H100.", "HSE06 relaxation of the perfect supercell, and band edges in the primitive cell, in our DFT code (144 atoms): 19 s on one H200.", "HSE06 electron–phonon couplings with the band edges in our DFT code (144 atoms): 168 s on one H100.", "DD-r²SCAN in our DFT code: both charges' relaxations, the points of both curves, and the searches for lower electronic states (144 atoms): 298 s on one H100.", "DD-r²SCAN relaxation of the perfect supercell, and band edges in the primitive cell, in our DFT code (144 atoms): 17 s on one H200.", "HISS in our DFT code: both charges' relaxations, the points of both curves, and the searches for lower electronic states (144 atoms): 347 s on one H100.", "HISS relaxation of the perfect supercell, and band edges in the primitive cell, in our DFT code (144 atoms): 49 s on one H200.", "r²SCAN in our DFT code: both charges' relaxations, the points of both curves, and the searches for lower electronic states (144 atoms): 1,202 s on 32 vCPUs (Intel Xeon 6975P-C).", "r²SCAN relaxation of the perfect supercell, and band edges in the primitive cell, in our DFT code (144 atoms): 20 s on 32 vCPUs (AMD EPYC)."]}